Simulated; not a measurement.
{"series": "on amorphous SiO₂ with 4.1 OH per nm²: first MMe₃ binds at O–H and loses Me as CH₄; and in this step the grafted group loses Me as CH₄ to another O–H", "what_changes": "the central atom M", "about": "These values are gathered from the members' own records, and the series may have further members that aren't given here. A pair of members is compared in the methods that have both. The methods disagree on it if two put it in opposite orders, each by more than any stated margin, and it's otherwise too close to tell if one is within that margin. Signs are counted likewise. A percentage is null where the mean size is within the margin. Agreement between methods doesn't show that they're right.", "quantities": [{"quantity": "the barrier from the lowest earlier minimum on the surface to the saddle, in eV", "methods_and_checks": ["Plane-wave PAW DFT on slabs in the DFT code, with no zero-point terms. A learned potential proposed the structures, r²SCAN+rVV10 converged them, and any other method is a single point on those. This sort of step missed our check against measurements. Against 4 measured apparent activation energies, of silanes with silica's OH and of water with Al–CH₃, with zero-point terms added, r²SCAN+rVV10 was off by 0.27 eV on average (31% of their mean size), and too low in 2. On the same structures the error was 0.26 eV (30%) in HSE06-D3(BJ), 0.28 eV (33%) in rev-vdW-DF2, 0.48 eV (56%) in RPBE. Of 5 differences over 0.3 eV between those cases, r²SCAN+rVV10 had the right sign in 3, and was off by 0.45 eV (55%) on average. One reference was measured in supercritical CO₂, and one is our slope through two measured rates. No barrier of a metal precursor, or on a nitride, was checked. As a rough test of energies, one molecule's ligand exchanges in r²SCAN+rVV10 released this share of a whole cycle's measured heat, which includes the film's condensation: 72% for Al₂O₃. RPBE has no dispersion term, so can put a state that dispersion binds, as it does a large adsorbed molecule, far too high. The methods' agreement is therefore also counted without it. A value “on a cluster” is a hybrid's on the slab, corrected to the named method on a cluster that is cut from it, and so isn't independent of that hybrid's."], "members": [{"member": "Al", "note": "Its own record lists a doubt. Its first exchange was kept to paired silanols, and so may be at another site than that exchange's own record has. Its path starts with a bond already parted, so its barrier may be only a later part's. It lies at whichever site of one amorphous patch its own search chose, so a difference from another member can be that of their sites.", "r²SCAN+rVV10": 0.57, "CCSD(T) on a cluster": 0.69, "HSE06-D3(BJ)": 0.61, "rev-vdW-DF2": 0.55, "RPBE": 0.64, "ωB97M-V": 0.67}, {"member": "Ga", "note": "Its first exchange was kept to paired silanols, and so may be at another site than that exchange's own record has. It lies at whichever site of one amorphous patch its own search chose, so a difference from another member can be that of their sites.", "r²SCAN+rVV10": 1.25, "CCSD(T) on a cluster": 1.43, "HSE06-D3(BJ)": 1.29, "rev-vdW-DF2": 1.24, "RPBE": 1.24, "ωB97M-V": 1.42}, {"member": "In", "note": "Its own record lists a doubt. Its first exchange was kept to paired silanols, and so may be at another site than that exchange's own record has. It lies at whichever site of one amorphous patch its own search chose, so a difference from another member can be that of their sites.", "r²SCAN+rVV10": 0.96, "CCSD(T) on a cluster": 1.23, "HSE06-D3(BJ)": 1.14, "rev-vdW-DF2": 1.03, "RPBE": 1.07, "ωB97M-V": 1.21}], "agreement": {"margin": 0.03, "all methods but CCSD(T) on a cluster and RPBE": {"on_each_member's_sign": {"agree": 3, "disagree": 0}, "on_each_pair's_order": {"agree": 3, "disagree": 0}}, "all methods": {"on_each_member's_sign": {"agree": 3, "disagree": 0}, "on_each_pair's_order": {"agree": 3, "disagree": 0}}, "HSE06-D3(BJ) against r²SCAN+rVV10": {"on_each_member's_sign": {"agree": 3, "disagree": 0}, "on_each_pair's_order": {"agree": 3, "disagree": 0}, "mean_difference": 0.0867, "mean_absolute_difference_as_percent_of_the_mean_size": 9.4, "mean_absolute_difference_in_changes_between_members_as_percent_of_their_mean_size": 20.6}, "rev-vdW-DF2 against r²SCAN+rVV10": {"on_each_member's_sign": {"agree": 3, "disagree": 0}, "on_each_pair's_order": {"agree": 3, "disagree": 0}, "mean_difference": 0.0133, "mean_absolute_difference_as_percent_of_the_mean_size": 3.6, "mean_absolute_difference_in_changes_between_members_as_percent_of_their_mean_size": 13.2}, "ωB97M-V against r²SCAN+rVV10": {"on_each_member's_sign": {"agree": 3, "disagree": 0}, "on_each_pair's_order": {"agree": 3, "disagree": 0}, "mean_difference": 0.173, "mean_absolute_difference_as_percent_of_the_mean_size": 18.7, "mean_absolute_difference_in_changes_between_members_as_percent_of_their_mean_size": 22.1}, "CCSD(T) on a cluster against r²SCAN+rVV10": {"on_each_member's_sign": {"agree": 3, "disagree": 0}, "on_each_pair's_order": {"agree": 3, "disagree": 0}, "mean_difference": 0.19, "mean_absolute_difference_as_percent_of_the_mean_size": 20.5, "mean_absolute_difference_in_changes_between_members_as_percent_of_their_mean_size": 22.1}, "RPBE against r²SCAN+rVV10": {"on_each_member's_sign": {"agree": 3, "disagree": 0}, "on_each_pair's_order": {"agree": 3, "disagree": 0}, "mean_difference": 0.0567, "mean_absolute_difference_as_percent_of_the_mean_size": 6.8, "mean_absolute_difference_in_changes_between_members_as_percent_of_their_mean_size": 17.6}}}, {"quantity": "the largest rise on the whole way from the reactants to the products, any desorption included, in eV", "methods_and_checks": ["Plane-wave PAW DFT on slabs in the DFT code, with no zero-point terms. A learned potential proposed the structures, r²SCAN+rVV10 converged them, and any other method is a single point on those. This sort of step missed our check against measurements. Against 4 measured apparent activation energies, of silanes with silica's OH and of water with Al–CH₃, with zero-point terms added, r²SCAN+rVV10 was off by 0.27 eV on average (31% of their mean size), and too low in 2. On the same structures the error was 0.26 eV (30%) in HSE06-D3(BJ), 0.28 eV (33%) in rev-vdW-DF2, 0.48 eV (56%) in RPBE. Of 5 differences over 0.3 eV between those cases, r²SCAN+rVV10 had the right sign in 3, and was off by 0.45 eV (55%) on average. One reference was measured in supercritical CO₂, and one is our slope through two measured rates. No barrier of a metal precursor, or on a nitride, was checked. As a rough test of energies, one molecule's ligand exchanges in r²SCAN+rVV10 released this share of a whole cycle's measured heat, which includes the film's condensation: 72% for Al₂O₃. RPBE has no dispersion term, so can put a state that dispersion binds, as it does a large adsorbed molecule, far too high. The methods' agreement is therefore also counted without it. A value “on a cluster” is a hybrid's on the slab, corrected to the named method on a cluster that is cut from it, and so isn't independent of that hybrid's."], "members": [{"member": "Al", "note": "Its own record lists a doubt. Its first exchange was kept to paired silanols, and so may be at another site than that exchange's own record has. Its path starts with a bond already parted, so its barrier may be only a later part's. It lies at whichever site of one amorphous patch its own search chose, so a difference from another member can be that of their sites.", "r²SCAN+rVV10": 0.57, "CCSD(T) on a cluster": 0.69, "HSE06-D3(BJ)": 0.61, "rev-vdW-DF2": 0.55, "RPBE": 0.64, "ωB97M-V": 0.67}, {"member": "Ga", "note": "Its first exchange was kept to paired silanols, and so may be at another site than that exchange's own record has. It lies at whichever site of one amorphous patch its own search chose, so a difference from another member can be that of their sites.", "r²SCAN+rVV10": 1.25, "CCSD(T) on a cluster": 1.43, "HSE06-D3(BJ)": 1.29, "rev-vdW-DF2": 1.24, "RPBE": 1.24, "ωB97M-V": 1.42}, {"member": "In", "note": "Its own record lists a doubt. Its first exchange was kept to paired silanols, and so may be at another site than that exchange's own record has. It lies at whichever site of one amorphous patch its own search chose, so a difference from another member can be that of their sites.", "r²SCAN+rVV10": 0.96, "CCSD(T) on a cluster": 1.23, "HSE06-D3(BJ)": 1.14, "rev-vdW-DF2": 1.03, "RPBE": 1.07, "ωB97M-V": 1.21}], "agreement": {"margin": 0.03, "all methods but CCSD(T) on a cluster and RPBE": {"on_each_member's_sign": {"agree": 3, "disagree": 0}, "on_each_pair's_order": {"agree": 3, "disagree": 0}}, "all methods": {"on_each_member's_sign": {"agree": 3, "disagree": 0}, "on_each_pair's_order": {"agree": 3, "disagree": 0}}, "HSE06-D3(BJ) against r²SCAN+rVV10": {"on_each_member's_sign": {"agree": 3, "disagree": 0}, "on_each_pair's_order": {"agree": 3, "disagree": 0}, "mean_difference": 0.0867, "mean_absolute_difference_as_percent_of_the_mean_size": 9.4, "mean_absolute_difference_in_changes_between_members_as_percent_of_their_mean_size": 20.6}, "rev-vdW-DF2 against r²SCAN+rVV10": {"on_each_member's_sign": {"agree": 3, "disagree": 0}, "on_each_pair's_order": {"agree": 3, "disagree": 0}, "mean_difference": 0.0133, "mean_absolute_difference_as_percent_of_the_mean_size": 3.6, "mean_absolute_difference_in_changes_between_members_as_percent_of_their_mean_size": 13.2}, "ωB97M-V against r²SCAN+rVV10": {"on_each_member's_sign": {"agree": 3, "disagree": 0}, "on_each_pair's_order": {"agree": 3, "disagree": 0}, "mean_difference": 0.173, "mean_absolute_difference_as_percent_of_the_mean_size": 18.7, "mean_absolute_difference_in_changes_between_members_as_percent_of_their_mean_size": 22.1}, "CCSD(T) on a cluster against r²SCAN+rVV10": {"on_each_member's_sign": {"agree": 3, "disagree": 0}, "on_each_pair's_order": {"agree": 3, "disagree": 0}, "mean_difference": 0.19, "mean_absolute_difference_as_percent_of_the_mean_size": 20.5, "mean_absolute_difference_in_changes_between_members_as_percent_of_their_mean_size": 22.1}, "RPBE against r²SCAN+rVV10": {"on_each_member's_sign": {"agree": 3, "disagree": 0}, "on_each_pair's_order": {"agree": 3, "disagree": 0}, "mean_difference": 0.0567, "mean_absolute_difference_as_percent_of_the_mean_size": 6.8, "mean_absolute_difference_in_changes_between_members_as_percent_of_their_mean_size": 17.6}}}, {"quantity": "the reaction energy, in eV", "methods_and_checks": ["Plane-wave PAW DFT on slabs in the DFT code, with no zero-point terms. A learned potential proposed the structures, r²SCAN+rVV10 converged them, and any other method is a single point on those. This sort of step missed our check against measurements. Against 4 measured apparent activation energies, of silanes with silica's OH and of water with Al–CH₃, with zero-point terms added, r²SCAN+rVV10 was off by 0.27 eV on average (31% of their mean size), and too low in 2. On the same structures the error was 0.26 eV (30%) in HSE06-D3(BJ), 0.28 eV (33%) in rev-vdW-DF2, 0.48 eV (56%) in RPBE. Of 5 differences over 0.3 eV between those cases, r²SCAN+rVV10 had the right sign in 3, and was off by 0.45 eV (55%) on average. One reference was measured in supercritical CO₂, and one is our slope through two measured rates. No barrier of a metal precursor, or on a nitride, was checked. As a rough test of energies, one molecule's ligand exchanges in r²SCAN+rVV10 released this share of a whole cycle's measured heat, which includes the film's condensation: 72% for Al₂O₃. RPBE has no dispersion term, so can put a state that dispersion binds, as it does a large adsorbed molecule, far too high. The methods' agreement is therefore also counted without it. A value “on a cluster” is a hybrid's on the slab, corrected to the named method on a cluster that is cut from it, and so isn't independent of that hybrid's."], "members": [{"member": "Al", "note": "Its own record lists a doubt. Its first exchange was kept to paired silanols, and so may be at another site than that exchange's own record has. Its path starts with a bond already parted, so its barrier may be only a later part's. It lies at whichever site of one amorphous patch its own search chose, so a difference from another member can be that of their sites.", "r²SCAN+rVV10": -0.65, "CCSD(T) on a cluster": -0.71, "HSE06-D3(BJ)": -0.6, "rev-vdW-DF2": -0.71, "RPBE": -1.0, "ωB97M-V": -0.67}, {"member": "Ga", "note": "Its first exchange was kept to paired silanols, and so may be at another site than that exchange's own record has. It lies at whichever site of one amorphous patch its own search chose, so a difference from another member can be that of their sites.", "r²SCAN+rVV10": -0.15, "HSE06-D3(BJ)": -0.13, "rev-vdW-DF2": -0.17, "RPBE": -0.46, "ωB97M-V": -0.17}, {"member": "In", "note": "Its own record lists a doubt. Its first exchange was kept to paired silanols, and so may be at another site than that exchange's own record has. It lies at whichever site of one amorphous patch its own search chose, so a difference from another member can be that of their sites.", "r²SCAN+rVV10": -0.17, "CCSD(T) on a cluster": -0.15, "HSE06-D3(BJ)": -0.04, "rev-vdW-DF2": -0.11, "RPBE": -0.4, "ωB97M-V": -0.12}], "agreement": {"margin": 0.03, "all methods but CCSD(T) on a cluster and RPBE": {"on_each_member's_sign": {"agree": 3, "disagree": 0}, "on_each_pair's_order": {"agree": 2, "disagree": 0, "too_close_to_tell": 1}}, "all methods": {"on_each_member's_sign": {"agree": 3, "disagree": 0}, "on_each_pair's_order": {"agree": 2, "disagree": 0, "too_close_to_tell": 1}}, "HSE06-D3(BJ) against r²SCAN+rVV10": {"on_each_member's_sign": {"agree": 3, "disagree": 0}, "on_each_pair's_order": {"agree": 2, "disagree": 0, "too_close_to_tell": 1}, "mean_difference": 0.0667, "mean_absolute_difference_as_percent_of_the_mean_size": 20.6, "mean_absolute_difference_in_changes_between_members_as_percent_of_their_mean_size": 22.0}, "rev-vdW-DF2 against r²SCAN+rVV10": {"on_each_member's_sign": {"agree": 3, "disagree": 0}, "on_each_pair's_order": {"agree": 2, "disagree": 0, "too_close_to_tell": 1}, "mean_difference": -0.00667, "mean_absolute_difference_as_percent_of_the_mean_size": 14.4, "mean_absolute_difference_in_changes_between_members_as_percent_of_their_mean_size": 24.0}, "ωB97M-V against r²SCAN+rVV10": {"on_each_member's_sign": {"agree": 3, "disagree": 0}, "on_each_pair's_order": {"agree": 2, "disagree": 0, "too_close_to_tell": 1}, "mean_difference": 0.00333, "mean_absolute_difference_as_percent_of_the_mean_size": 9.3, "mean_absolute_difference_in_changes_between_members_as_percent_of_their_mean_size": 14.0}, "RPBE against r²SCAN+rVV10": {"on_each_member's_sign": {"agree": 3, "disagree": 0}, "on_each_pair's_order": {"agree": 2, "disagree": 0, "too_close_to_tell": 1}, "mean_difference": -0.297, "mean_absolute_difference_as_percent_of_the_mean_size": 91.8, "mean_absolute_difference_in_changes_between_members_as_percent_of_their_mean_size": 24.0}, "CCSD(T) on a cluster against r²SCAN+rVV10": {"on_each_member's_sign": {"agree": 2, "disagree": 0}, "on_each_pair's_order": {"agree": 1, "disagree": 0}, "mean_difference": -0.02, "mean_absolute_difference_as_percent_of_the_mean_size": 9.8, "mean_absolute_difference_in_changes_between_members_as_percent_of_their_mean_size": 16.7}}}]}